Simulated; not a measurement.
{"fragment": "Ru(tmm)(CO)2", "formula": "RuC6H6O2", "covered_by": "O*, 10 in the cell, or 9.8 a nm²", "abbreviations": {"tmm": "trimethylenemethane, C4H6"}, "face": "Ru(0001)", "about": "Part of a network of reactions for the thermal atomic layer deposition of Ru on itself. The slab was cut from the crystal at rev-vdW-DF2's lattice (a = 2.711, c = 4.276 Å), and is 6.4 Å thick, with its lowest 50% of atoms held. In rev-vdW-DF2's tests of this slab with Cl, CO and an adatom, a finer k-mesh than the energies' moved an energy of adsorption by up to 0.01 eV (0.5%), a wider cell (where the site was the same) by 0.01 eV (0.6%), and more held layers by 0.07 eV (3.3%), where the percentages are of those energies' mean size.", "method": "Plane-wave PAW DFT in our DFT code. rev-vdW-DF2 made the structures and vibrations, from starts that learned potentials proposed, and r²SCAN+rVV10, optB88-vdW and RPBE are single points on those structures. optB88-vdW is close kin to rev-vdW-DF2, so their agreement shows little. RPBE has no dispersion, so it binds large fragments too weakly, to the slab and to each other. A star marks what is adsorbed. Energies are electronic, with no zero-point energy unless they say so. PET-MAD ran with D3 dispersion. The slab is Ru64, with its lowest 32 atoms held, in a cell of 1.02 nm² by 25 Å, with a dipole correction. Its k-mesh is 2×2 shifted for structures and 3×3 shifted for energies, which are extrapolated from a Gaussian smearing of 0.2 eV. Each energy had a search for lower electronic states. rev-vdW-DF2's also tested for a magnet, and the other methods have spin only where it found one. In a bond or a structure the slab's atoms are marked (s) and the layer's (l), and z is from the slab's highest atom under the layer alone. Atoms count as bonded within 1.22 times the sum of their covalent radii plus 0.1 Å, and hollows of different stacking aren't told apart. Wavenumbers are with the slab held still, so by the reduced mass the stretch of a bond to one of its atoms is too low, by up to about half where that atom is much the lighter. The layer is held still too, so the stretch of a heavy atom's bond to one of its light atoms can be several times too low. The layer's copies are spectators, and whatever the equation names is added to them. Every structure has that same count, which stay whole on the slab but are arranged anew, and its energy is taken against the layer alone, as its own search arranged it, which needn't be the lowest way. What is added can squeeze the spectators into the rest of a small cell, which can cost more than on a wide face at this coverage. Only a metal atom that is added, bare or in a complex, may bond to spectators, and not if one of its ligands is their like. Any other bond to one counts as another species, and so as another step. Whether such a layer would form, or last at a process's temperature, isn't tested here.", "the_layer_alone_in_rev-vdW-DF2": {"copies_by_their_bonds": {"O to 3 Ru": 10}}, "known_errors": ["Against 9 binding energies of H, O and small molecules on Ru, Rh and Ir, derived from measurements, the mean absolute error was 0.33 eV (29% of the mean size) in rev-vdW-DF2, 0.49 (43%) in r²SCAN+rVV10, 0.33 (29%) in optB88-vdW and 0.29 (25%) in RPBE. In rev-vdW-DF2, all of them were too strong. RPBE's error is mostly that of NH₃ and two alkanes, which it binds too weakly or not at all. In rev-vdW-DF2, 7 differences between them of over 0.2 eV (0.61 on average) were 25% off, and 100% had the right sign. So rev-vdW-DF2 missed our pass mark (0.2 eV and 25%, with differences under 50% off and 85% right in sign). Trends between faces are barely tested. No measured case had a halogen, a precursor or a large ligand, or was on Mo or a compound.", "In all 26 whole reactions that were checked against tabulated enthalpies (of metal halides, carbonyls and RuO₄), all four methods put the way from the gaseous precursor to the film too far uphill, by a mean 1.6 to 1.9 eV a molecule (47% to 57% of the mean size). Their spread doesn't show this error, and how it's shared among the steps is unknown.", "That check is of clean faces. Among spectators only two values were checked, water's binding among O on Ru and CO's barrier to burning among O on Rh (with 0.44 of a layer, against the measured 0.5), and the mean absolute error was 0.18 eV (20% of the mean size) in rev-vdW-DF2, 0.33 (37%) in r²SCAN+rVV10, 0.18 (21%) in optB88-vdW and 0.27 (30%) in RPBE. These are too few for a pass.", "A lower arrangement may exist. A fragment that is no step's reactant has seldom had such a start.", "Of 161 random states and tops on covered faces, a search twice as long from another seed found one lower by over 0.1 eV for 29 (18%), by 1.12 eV at most, and only a higher one for 25. It found one for 1 of the 2 that had none.", "In 14 random cases with no spin in the narrower cells, VASP's r²SCAN+rVV10 gave the saddles' heights over their two ends within 0.008 eV of this program's on average (1.0% of their mean size), and 0.04 eV at worst."], "search": "The learned potential PET-MAD relaxed 56 starts, and then 48 changes to the lowest. Another learned potential relaxed the lowest again. DFT relaxed 3 of the proposed structures.", "reaction": "Ru(solid) + 6 CH4(g) + 2 H2O(g) → Ru(tmm)(CO)2* + 11 H2(g)", "its_energy_eV": {"covered": {"rev-vdW-DF2": 6.89, "r²SCAN+rVV10": 7.47, "optB88-vdW": 6.64, "RPBE": 9.44, "range": "2.80 eV, 37% of their mean size (0.83 eV without RPBE)", "signs": "agree"}, "clean": {"rev-vdW-DF2": 5.36, "r²SCAN+rVV10": 5.9, "optB88-vdW": 5.22, "RPBE": 7.69}}, "rise_from_the_clean_face_eV": {"rev-vdW-DF2": 1.53, "r²SCAN+rVV10": 1.57, "optB88-vdW": 1.42, "RPBE": 1.74, "range": "0.32 eV, 20% of their mean size (0.15 eV without RPBE)", "signs": "agree"}, "in_rev-vdW-DF2": {"bonded": "Ru to 3 Ru; C to 1 Ru (×2)", "bonded_on_the_clean_face": "Ru to 3 Ru; C to 2 Ru; H to 1 Ru; C to 1 Ru (×2)", "bonds_to_the_slab_Å": {"Ru1–Ru(s)": [2.67, 2.73, 2.73], "C12–Ru(s)": [2.23], "C14–Ru(s)": [2.23]}, "own_bonds_Å": {"Ru1–C2": 2.25, "Ru1–C5": 2.11, "C2–C5": 1.43, "Ru1–C6": 2.28, "C5–C6": 1.43, "Ru1–C9": 2.25, "C5–C9": 1.43, "Ru1–C12": 1.96, "C12–O13": 1.17, "Ru1–C14": 1.96, "C14–O15": 1.17}, "bader_charge_e": 0.08, "bader_charges_e": {"Ru1": 0.61, "C2": -0.12, "C5": -0.05, "C6": -0.1, "C9": -0.12, "C12": 0.79, "O13": -1.09, "C14": 0.79, "O15": -1.09}, "work_function_eV": {"the_layer_alone": 6.38, "with_it": 5.36}, "wavenumbers_cm-1": "69 77 80 98 110 126 141 148 212 218 308 322 381 385 411 422 434 442 459 460 503 747 767 796 815 924 927 935 937 997 1017 1022 1343 1351 1454 1457 1474 1839 1860 3051 3053 3061 3150 3151 3159", "to_the_nearest_spectators_Å": ["H4–O(l) 2.54", "H11–O(l) 2.54", "C12–O(l) 2.97"], "structure_Å": "Ru1 0.00 0.00 2.18; C2 -1.78 -0.36 3.51; H3 -1.88 -1.41 3.80; H4 -2.67 0.12 3.10; C5 -0.75 0.44 4.10; C6 0.45 -0.26 4.40; H7 1.34 0.30 4.70; H8 0.41 -1.31 4.70; C9 -0.58 1.73 3.51; H10 0.28 2.34 3.80; H11 -1.44 2.25 3.10; C12 0.20 -1.95 2.13; O13 0.25 -2.93 2.77; C14 1.79 0.80 2.13; O15 2.67 1.25 2.77; Ru(s) 0.05 -1.56 -0.06; Ru(s) -1.26 0.73 -0.06; Ru(s) 1.38 0.73 -0.06; O(l) -4.00 -0.87 1.18; O(l) -1.24 3.90 1.18; O(l) 2.75 -3.12 1.16"}, "run_times": ["a search for a fragment's layers with the learned potential PET-MAD (82 atoms): 707 s on 16 vCPUs (AMD EPYC).", "anneals by molecular dynamics, and relaxations with a learned potential, and not DFT (74 atoms): 107 s on one shared H100.", "relaxations with a learned potential, and not DFT, 2 runs (74 to 89 atoms): 1 to 2 s each on one shared H100.", "rev-vdW-DF2 relaxation of a slab in our DFT code, 7 runs (74 to 89 atoms): 36 to 214 s each on 16 vCPUs (AMD EPYC, Intel Xeon).", "rev-vdW-DF2 single point on a slab in our DFT code, with a search for lower electronic states, 4 runs (74 to 89 atoms): 19 to 1,005 s each on 16 vCPUs (AMD EPYC, Intel Xeon).", "a search for a fragment's poses with the learned potential PET-MAD (79 atoms): 377 s on 16 vCPUs (AMD EPYC).", "a search for a fragment's poses among spectators with the learned potential PET-MAD (89 atoms): 266 s on 16 vCPUs (AMD EPYC).", "r²SCAN+rVV10 single point on a slab in our DFT code, with a search for lower electronic states, 2 runs (74 to 89 atoms): 116 to 152 s each on 16 vCPUs (AMD EPYC).", "optB88-vdW single point on a slab in our DFT code, with a search for lower electronic states, 2 runs (74 to 89 atoms): 38 to 165 s each on 16 vCPUs (AMD EPYC, Intel Xeon).", "RPBE single point on a slab in our DFT code, with a search for lower electronic states, 2 runs (74 to 89 atoms): 33 to 53 s each on 16 vCPUs (AMD EPYC).", "rev-vdW-DF2 force constants of an adsorbate by finite differences in our DFT code, 3 runs (89 atoms): 468 to 642 s each on 16 vCPUs (AMD EPYC, Intel Xeon)."]}